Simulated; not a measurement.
{"material": "amorphous Ba₀.₉Ta₀.₁O₁.₁₅ on monolayer MoTe₂", "family": "amorphous insulators on monolayer channels", "design": {"channel": "MoTe2", "host": "Ba", "guest": "Ta", "share": 0.1, "nitrogen": 0}, "what": "one periodic stack of amorphous Ba₀.₉Ta₀.₁O₁.₁₅ and monolayer MoTe₂, with two interfaces", "formula": "Ba51Mo12Ta6H8O70Te24", "method": "A stack is periodic, with one perfect trigonal prismatic sheet of 12 formula units between the two faces of a film of the insulator. The film was melted and quenched alone by the learned potential PET-MAD, with every mass set to 25 u, and four hydrogens on each face, which extra anions balance (two H₂O in an oxide). Restraints kept it within 21 Å, the anions apart, and each hydrogen on an anion near its face. That potential, with D3's dispersion, laid the sheet on the film and set the stack's height. Then r²SCAN+rVV10 relaxed its atoms for up to about eight steps at Γ, and r²SCAN at one other k-point lined up the sheet and the film's middle by the potentials at their atoms. The insulator's edges are medians over 6 cells of the glass alone, which PET-MAD quenched and r²SCAN relaxed. They are from PBE0 with 1/ε∞ of exact exchange, in one snapshot of PET-MAD's zero-point and 300 K vibrations. The sheet is cut from the 2H crystal, as r²SCAN+rVV10 relaxes that. Its edges are the free sheet's in HSE06, each moved as spin–orbit coupling moves r²SCAN's. The code is our DFT code, but for the crystal, the spin–orbit shifts and the glass's ε∞, which are VASP's.", "check_against_measurements": {"summary": "This method failed its check, against 20 barriers for holes by photoemission on MoS₂ and WS₂ of one or more layers. A change of insulator was 1.31 eV off (root mean square), where 0.5 was allowed and predicting no change gives 1.28. The values were 1.0 eV off, and the worst, one each of TiO₂ and ZnO, 2.5 eV. Three changes of channel on silica were 0.95 eV off, against 0.57. Six conduction edges by internal photoemission were from 0.4 eV too low to 1.4 eV too high. These figures are from before hydrogen was tethered to the anions in the melt. The channel's gap, which the barrier for electrons subtracts, is unchecked, as are the density, the permittivity and the bonds.", "properties": {}}, "caveats": ["The barriers rest on the dipoles of the film's faces, which the potential and the assumed amount of hydrogen set, and the standard errors leave that out. The potential feels no long-range field, and nothing keeps a film unpolarised. So a stack's barriers are for the film's middle, between faces whose own can differ by 2 eV. An insulator that is grown on a sheet may meet it quite differently, and its screening of the sheet's gap isn't included.", "A stack has a gap if r²SCAN gives it over 0.3 eV at its one k-point. The others are averaged in, and the mean is unsound if they are the majority.", "By our own rule, a cell is partly crystallised if its cations' strongest Bragg peak is over half a perfect crystal's. Glassy ones have 0.15 to 0.4 of it, and some lie between.", "The hybrid's gaps of these glasses can miss those of real films by about 2 eV either way. Silica's is 9.9 eV against a measured 8.9 (Afanas'ev and Stesmans, 2000).", "The quick quench leaves defects in some films, such as molecules of water, or silicon with under four anions."], "this_stack": {"electron_barrier_ev": null, "hole_barrier_ev": null, "r2scan_gap_at_one_k_point_ev": 0.165}, "mean_of_all_stacks": {"electron_barrier_ev": null, "hole_barrier_ev": null, "percent_with_a_gap": 18.75}, "partly_crystallised": false, "strongest_bragg_peak_of_the_cations": 0.283, "closest_pair_across_without_hydrogen": {"atoms": "Te–O", "angstrom": 2.54}, "hydrogens_on_no_anion": 0, "oxygens_with_two_or_more_hydrogens": 0, "quench_ps": 14.4, "structure_from_learned_potential": {"lattice_angstrom": [[12.271, 0.0, 0.0], [-6.135, 10.627, 0.0], [0.0, 0.0, 28.89]], "sites_fractional": [["Mo", 0.1659, 0.6991, 0.0487], ["Te", 0.8344, 0.3701, 0.9894], ["Te", 0.8335, 0.3676, 0.1116], ["Mo", 0.3336, 0.0319, 0.0487], ["Te", 0.9989, 0.6988, 0.9867], ["Te", 0.0005, 0.7011, 0.1114], ["Mo", 0.1661, 0.2028, 0.0487], ["Te", 0.8313, 0.8655, 0.9867], ["Te", 0.8343, 0.867, 0.1111], ["Mo", 0.3319, 0.5328, 0.049], ["Te", 0.999, 0.2004, 0.9865], ["Te", 0.9994, 0.1999, 0.1114], ["Mo", 0.4988, 0.8659, 0.049], ["Te", 0.1664, 0.5323, 0.9864], ["Te", 0.1665, 0.5338, 0.1114], ["Mo", 0.5003, 0.367, 0.0491], ["Te", 0.1657, 0.0341, 0.9881], ["Te", 0.1654, 0.0339, 0.1097], ["Mo", 0.6677, 0.6999, 0.0496], ["Te", 0.3339, 0.3673, 0.9863], ["Te", 0.3336, 0.367, 0.1103], ["Mo", 0.8343, 0.0332, 0.049], ["Te", 0.5001, 0.6988, 0.9876], ["Te", 0.4996, 0.6992, 0.111], ["Mo", 0.6657, 0.2005, 0.0496], ["Te", 0.3325, 0.8651, 0.9862], ["Te", 0.3328, 0.865, 0.1105], ["Mo", 0.8327, 0.5358, 0.0502], ["Te", 0.5007, 0.2003, 0.9872], ["Te", 0.4978, 0.199, 0.1107], ["Mo", 0.9975, 0.8645, 0.0487], ["Te", 0.6668, 0.5334, 0.9873], ["Te", 0.6657, 0.5334, 0.1123], ["Mo", 0.0015, 0.3673, 0.0496], ["Te", 0.6656, 0.0323, 0.9877], ["Te", 0.6669, 0.0336, 0.1104], ["Ba", 0.7727, 0.0667, 0.7227], ["Ba", 0.042, 0.7639, 0.5066], ["O", 0.3774, 0.6655, 0.8724], ["Ba", 0.639, 0.9627, 0.6128], ["O", 0.0042, 0.4137, 0.8519], ["Ta", 0.5871, 0.6906, 0.5057], ["Ba", 0.8728, 0.9782, 0.8387], ["Ba", 0.7819, 0.6401, 0.5787], ["O", 0.607, 0.3706, 0.4193], ["O", 0.24, 0.4971, 0.4055], ["Ba", 0.2477, 0.6493, 0.5747], ["Ba", 0.68, 0.4186, 0.3327], ["Ba", 0.6001, 0.4311, 0.7469], ["O", 0.2837, 0.1344, 0.2324], ["O", 0.6684, 0.6342, 0.3445], ["O", 0.4544, 0.4876, 0.7963], ["Ba", 0.3317, 0.716, 0.4438], ["O", 0.0066, 0.6081, 0.7698], ["O", 0.3903, 0.2413, 0.8866], ["O", 0.0427, 0.2371, 0.5306], ["O", 0.7671, 0.7326, 0.4981], ["O", 0.5886, 0.2808, 0.6125], ["Ba", 0.5103, 0.8933, 0.8323], ["O", 0.2286, 0.8929, 0.3116], ["O", 0.8576, 0.3643, 0.3502], ["O", 0.1558, 0.1114, 0.6222], ["O", 0.8929, 0.7654, 0.6578], ["O", 0.3213, 0.2693, 0.7228], ["Ba", 0.492, 0.6373, 0.6181], ["Ba", 0.856, 0.966, 0.5152], ["O", 0.8352, 0.9957, 0.3635], ["O", 0.1235, 0.9299, 0.6815], ["Ba", 0.9683, 0.8013, 0.7567], ["O", 0.7286, 0.3217, 0.7055], ["O", 0.4753, 0.9606, 0.4135], ["Ba", 0.5875, 0.3423, 0.5068], ["Ba", 0.3176, 0.055, 0.4331], ["Ba", 0.209, 0.6344, 0.8045], ["O", 0.5216, 0.0862, 0.8778], ["Ta", 0.524, 0.2324, 0.8607], ["Ba", 0.2745, 0.5533, 0.3178], ["O", 0.1494, 0.0275, 0.7977], ["O", 0.0996, 0.9492, 0.3687], ["Ta", 0.004, 0.9357, 0.6357], ["O", 0.4346, 0.8728, 0.5757], ["Ba", 0.0849, 0.125, 0.7251], ["O", 0.7495, 0.7894, 0.2301], ["O", 0.4469, 0.9784, 0.6801], ["Ba", 0.2449, 0.4196, 0.4921], ["Ba", 0.7701, 0.616, 0.4291], ["O", 0.912, 0.0151, 0.6527], ["Ba", 0.6715, 0.1979, 0.4017], ["Ba", 0.592, 0.8927, 0.2264], ["O", 0.5469, 0.607, 0.446], ["Ba", 0.283, 0.145, 0.3151], ["O", 0.1266, 0.558, 0.4955], ["O", 0.3587, 0.3953, 0.2988], ["O", 0.2731, 0.244, 0.4442], ["Ba", 0.5672, 0.5912, 0.2692], ["Ba", 0.2063, 0.3036, 0.2302], ["O", 0.15, 0.6585, 0.3461], ["Ba", 0.8929, 0.592, 0.8513], ["O", 0.7171, 0.4523, 0.2444], ["Ba", 0.2048, 0.9667, 0.8705], ["Ba", 0.4231, 0.4233, 0.3924], ["Ba", 0.1859, 0.1236, 0.5297], ["O", 0.3791, 0.0862, 0.5166], ["Ta", 0.7383, 0.3184, 0.6414], ["Ba", 0.2113, 0.9082, 0.2197], ["Ba", 0.6394, 0.724, 0.7477], ["O", 0.4821, 0.2221, 0.7991], ["O", 0.4132, 0.65, 0.5184], ["Ba", 0.0275, 0.4987, 0.4101], ["O", 0.7718, 0.1251, 0.8078], ["O", 0.0451, 0.9704, 0.4742], ["O", 0.9797, 0.8964, 0.5725], ["O", 0.9803, 0.7362, 0.2456], ["Ba", 0.2876, 0.2881, 0.8157], ["O", 0.9442, 0.6838, 0.3559], ["Ba", 0.9731, 0.5259, 0.2791], ["Ba", 0.9075, 0.3823, 0.5303], ["O", 0.4228, 0.7112, 0.7567], ["Ba", 0.6304, 0.8139, 0.3831], ["Ba", 0.393, 0.3159, 0.6373], ["Ta", 0.4086, 0.8218, 0.7102], ["O", 0.8595, 0.9419, 0.7567], ["O", 0.6912, 0.3611, 0.869], ["O", 0.5536, 0.5385, 0.5462], ["Ta", 0.1174, 0.7981, 0.3619], ["O", 0.0553, 0.3153, 0.7259], ["O", 0.0354, 0.0909, 0.2719], ["O", 0.281, 0.6939, 0.6753], ["Ba", 0.4561, 0.944, 0.3204], ["O", 0.3411, 0.8672, 0.7634], ["Ba", 0.0414, 0.0953, 0.4091], ["O", 0.7554, 0.6247, 0.7966], ["Ba", 0.0458, 0.2551, 0.6176], ["O", 0.7153, 0.2229, 0.4882], ["O", 0.5039, 0.186, 0.3258], ["Ba", 0.3355, 0.0616, 0.7346], ["Ba", 0.3246, 0.9797, 0.6033], ["Ba", 0.5681, 0.6078, 0.8646], ["O", 0.6283, 0.8511, 0.4746], ["O", 0.9609, 0.8348, 0.8768], ["O", 0.8647, 0.4722, 0.6194], ["O", 0.6587, 0.8204, 0.8377], ["Ba", 0.3026, 0.4803, 0.7145], ["O", 0.0864, 0.4041, 0.267], ["O", 0.6639, 0.7995, 0.5658], ["Ba", 0.5429, 0.9981, 0.5006], ["O", 0.5345, 0.5277, 0.6811], ["O", 0.1311, 0.7652, 0.588], ["O", 0.6825, 0.092, 0.2675], ["O", 0.4244, 0.9494, 0.2267], ["O", 0.4992, 0.7512, 0.3005], ["Ba", 0.0459, 0.671, 0.6647], ["Ba", 0.912, 0.3697, 0.765], ["O", 0.1682, 0.7987, 0.4243], ["O", 0.2724, 0.4361, 0.6223], ["O", 0.8397, 0.536, 0.5053], ["Ba", 0.8888, 0.8451, 0.3088], ["Ba", 0.7918, 0.2166, 0.8819], ["O", 0.7924, 0.2058, 0.6258], ["Ba", 0.8877, 0.1825, 0.3031], ["Ba", 0.5524, 0.1847, 0.2364], ["O", 0.1563, 0.7382, 0.8711], ["O", 0.5756, 0.8539, 0.6902], ["H", 0.0785, 0.0624, 0.2512], ["H", 0.8072, 0.8266, 0.2053], ["H", 0.7361, 0.4845, 0.2134], ["H", 0.9053, 0.7088, 0.2274], ["H", 0.0564, 0.443, 0.8792], ["H", 0.1809, 0.7165, 0.8998], ["H", 0.9324, 0.8193, 0.9084], ["H", 0.3506, 0.6629, 0.9038]]}, "structure_after_r2scan": {"lattice_angstrom": [[12.271, 0.0, 0.0], [-6.135, 10.627, 0.0], [0.0, 0.0, 28.89]], "sites_fractional": [["Mo", 0.1862, 0.7517, 0.051], ["Te", 0.8475, 0.416, 0.9895], ["Te", 0.8479, 0.4154, 0.1146], ["Mo", 0.346, 0.0764, 0.0505], ["Te", 0.0146, 0.7478, 0.9899], ["Te", 0.0151, 0.7495, 0.1121], ["Mo", 0.1818, 0.2474, 0.0498], ["Te", 0.8463, 0.9154, 0.9886], ["Te", 0.8477, 0.9145, 0.1137], ["Mo", 0.3439, 0.5779, 0.0504], ["Te", 0.0123, 0.2477, 0.989], ["Te", 0.0152, 0.2479, 0.1127], ["Mo", 0.5083, 0.914, 0.0522], ["Te", 0.179, 0.5812, 0.9888], ["Te", 0.1806, 0.5822, 0.1137], ["Mo", 0.5148, 0.4175, 0.05], ["Te", 0.1807, 0.0801, 0.9881], ["Te", 0.1816, 0.0808, 0.1132], ["Mo", 0.6824, 0.7478, 0.051], ["Te", 0.3475, 0.4149, 0.9872], ["Te", 0.3474, 0.414, 0.1122], ["Mo", 0.8469, 0.0799, 0.0515], ["Te", 0.513, 0.7477, 0.9895], ["Te", 0.5113, 0.7448, 0.1118], ["Mo", 0.6832, 0.2493, 0.0517], ["Te", 0.3478, 0.9137, 0.987], ["Te", 0.352, 0.9164, 0.1181], ["Mo", 0.8449, 0.5794, 0.0515], ["Te", 0.5153, 0.2477, 0.9895], ["Te", 0.5121, 0.2483, 0.1119], ["Mo", 0.0133, 0.917, 0.0506], ["Te", 0.6821, 0.5827, 0.9881], ["Te", 0.6798, 0.581, 0.1139], ["Mo", 0.0131, 0.4154, 0.0514], ["Te", 0.6778, 0.0778, 0.9911], ["Te", 0.6795, 0.0799, 0.1142], ["Ba", 0.7209, 0.0728, 0.7273], ["Ba", 0.0405, 0.747, 0.5043], ["O", 0.3526, 0.641, 0.8723], ["Ba", 0.6751, 0.9585, 0.6155], ["O", 0.9734, 0.4352, 0.8576], ["Ta", 0.5895, 0.672, 0.5033], ["Ba", 0.8622, 0.9913, 0.8344], ["Ba", 0.7788, 0.628, 0.5797], ["O", 0.5973, 0.3139, 0.4214], ["O", 0.2423, 0.4663, 0.4037], ["Ba", 0.2471, 0.6387, 0.5725], ["Ba", 0.6644, 0.3582, 0.3364], ["Ba", 0.5922, 0.432, 0.7469], ["O", 0.2817, 0.0931, 0.2266], ["O", 0.662, 0.59, 0.3447], ["O", 0.4494, 0.4932, 0.7924], ["Ba", 0.33, 0.6937, 0.4372], ["O", 0.9947, 0.6171, 0.7694], ["O", 0.3613, 0.2455, 0.8878], ["O", 0.0503, 0.2174, 0.5253], ["O", 0.7664, 0.7055, 0.496], ["O", 0.5912, 0.2757, 0.6125], ["Ba", 0.4773, 0.8802, 0.8406], ["O", 0.2302, 0.8598, 0.3098], ["O", 0.8551, 0.3254, 0.3524], ["O", 0.1611, 0.1062, 0.6164], ["O", 0.8932, 0.766, 0.6559], ["O", 0.3091, 0.2703, 0.7186], ["Ba", 0.4932, 0.6439, 0.6158], ["Ba", 0.8607, 0.9489, 0.5103], ["O", 0.838, 0.9671, 0.36], ["O", 0.1269, 0.9264, 0.6779], ["Ba", 0.9515, 0.8042, 0.7496], ["O", 0.7271, 0.3174, 0.707], ["O", 0.4876, 0.9402, 0.4118], ["Ba", 0.5829, 0.3056, 0.5108], ["Ba", 0.3411, 0.0466, 0.4304], ["Ba", 0.1964, 0.6347, 0.8007], ["O", 0.5033, 0.0988, 0.8798], ["Ta", 0.4985, 0.242, 0.8623], ["Ba", 0.272, 0.5256, 0.316], ["O", 0.1231, 0.0294, 0.7927], ["O", 0.1001, 0.9233, 0.3644], ["Ta", 0.0112, 0.9333, 0.6312], ["O", 0.4513, 0.8595, 0.5864], ["Ba", 0.0631, 0.1317, 0.7217], ["O", 0.7449, 0.7545, 0.2283], ["O", 0.4656, 0.9956, 0.69], ["Ba", 0.2572, 0.4076, 0.4918], ["Ba", 0.7607, 0.5738, 0.4294], ["O", 0.9173, 0.0126, 0.6455], ["Ba", 0.692, 0.16, 0.4141], ["Ba", 0.591, 0.8597, 0.2281], ["O", 0.5399, 0.5764, 0.4461], ["Ba", 0.2696, 0.1118, 0.3103], ["O", 0.1294, 0.5378, 0.4939], ["O", 0.3483, 0.3624, 0.2951], ["O", 0.2785, 0.2211, 0.4442], ["Ba", 0.5682, 0.5512, 0.2691], ["Ba", 0.1953, 0.2742, 0.2285], ["O", 0.1595, 0.6364, 0.3511], ["Ba", 0.8853, 0.6081, 0.8502], ["O", 0.7081, 0.4118, 0.2468], ["Ba", 0.1891, 0.9758, 0.8647], ["Ba", 0.4186, 0.3956, 0.3908], ["Ba", 0.1931, 0.0996, 0.526], ["O", 0.3899, 0.062, 0.5159], ["Ta", 0.7397, 0.3148, 0.6429], ["Ba", 0.2041, 0.864, 0.2227], ["Ba", 0.6333, 0.7323, 0.7477], ["O", 0.4572, 0.2245, 0.8006], ["O", 0.422, 0.6553, 0.5149], ["Ba", 0.0293, 0.4685, 0.4112], ["O", 0.7667, 0.1476, 0.8097], ["O", 0.0474, 0.9479, 0.4704], ["O", 0.9834, 0.8831, 0.5692], ["O", 0.967, 0.6962, 0.2424], ["Ba", 0.2654, 0.297, 0.8088], ["O", 0.9495, 0.6559, 0.3588], ["Ba", 0.9655, 0.4978, 0.2837], ["Ba", 0.9115, 0.3696, 0.5327], ["O", 0.4249, 0.7269, 0.7617], ["Ba", 0.6313, 0.7813, 0.3817], ["Ba", 0.3939, 0.3204, 0.6347], ["Ta", 0.4058, 0.827, 0.7132], ["O", 0.8384, 0.9583, 0.7527], ["O", 0.6622, 0.378, 0.8701], ["O", 0.5472, 0.5261, 0.5465], ["Ta", 0.1224, 0.7752, 0.363], ["O", 0.0923, 0.3444, 0.7505], ["O", 0.0245, 0.054, 0.265], ["O", 0.2774, 0.7009, 0.6781], ["Ba", 0.4643, 0.927, 0.3247], ["O", 0.3255, 0.8667, 0.7646], ["Ba", 0.0493, 0.0746, 0.4076], ["O", 0.7473, 0.6362, 0.7964], ["Ba", 0.0517, 0.244, 0.6087], ["O", 0.7166, 0.1847, 0.4989], ["O", 0.484, 0.146, 0.3192], ["Ba", 0.3196, 0.0623, 0.7339], ["Ba", 0.3414, 0.9728, 0.606], ["Ba", 0.5603, 0.6091, 0.8609], ["O", 0.6401, 0.8312, 0.4683], ["O", 0.9503, 0.8495, 0.879], ["O", 0.8666, 0.4679, 0.6206], ["O", 0.644, 0.8313, 0.8411], ["Ba", 0.3103, 0.4916, 0.7128], ["O", 0.08, 0.3745, 0.2656], ["O", 0.6692, 0.79, 0.5614], ["Ba", 0.5369, 0.95, 0.507], ["O", 0.536, 0.5302, 0.6794], ["O", 0.1409, 0.7617, 0.5855], ["O", 0.6653, 0.0573, 0.2686], ["O", 0.4276, 0.9212, 0.2005], ["O", 0.4966, 0.7208, 0.2986], ["Ba", 0.0507, 0.6747, 0.6635], ["Ba", 0.915, 0.3784, 0.7677], ["O", 0.1819, 0.792, 0.4244], ["O", 0.2674, 0.438, 0.6194], ["O", 0.8363, 0.5054, 0.5031], ["Ba", 0.8878, 0.8132, 0.3098], ["Ba", 0.7656, 0.2302, 0.8823], ["O", 0.798, 0.2032, 0.6312], ["Ba", 0.8802, 0.1511, 0.3019], ["Ba", 0.5388, 0.1518, 0.2312], ["O", 0.168, 0.758, 0.8693], ["O", 0.5658, 0.8455, 0.6891], ["H", 0.0619, 0.0229, 0.2429], ["H", 0.8117, 0.8066, 0.2073], ["H", 0.7436, 0.459, 0.2187], ["H", 0.891, 0.6794, 0.2263], ["H", 0.0348, 0.4691, 0.8821], ["H", 0.1891, 0.7266, 0.8965], ["H", 0.911, 0.8334, 0.9091], ["H", 0.3115, 0.6153, 0.9019]]}, "definitions": "The barrier for holes is the channel's valence edge less the insulator's, and that for electrons is the insulator's conduction edge less the channel's. By our own rule, the glass's valence edge passes over one filled level for every 20 anions, which in oxides usually puts it 0.2 to 0.7 eV under the highest, and with nitrogen can put it further. Its conduction edge passes over up to as many empty levels that are spread over fewer than ten atoms.", "notes_on_the_results": {"why_null": "Most of this design's stacks have no gap, so charge can cross their interfaces and pin the line-up. The mean barriers are left null, as are those of each stack with no gap."}, "run_times": ["r²SCAN and HSE06 on the channel in our DFT code, 2 runs (3 to 12 atoms): 17 to 235 s each on 16 vCPUs (AMD EPYC, Intel Xeon).", "melt, quench and vibrations of the glass with PET-MAD, 6 runs (90 atoms): 777 to 863 s each on 4 vCPUs (Intel Xeon).", "r²SCAN relaxation of the glass in our DFT code, 6 runs (90 atoms): 375 to 624 s each on 16 vCPUs (AMD EPYC).", "levels of the glass in our DFT code, once with HSE06 and twice with dielectric-dependent PBE0, 6 runs (90 atoms): 369 to 792 s each on 16 vCPUs (AMD EPYC, Intel Xeon).", "melt and quench of the film with PET-MAD, 16 runs (135 atoms): 1,082 to 2,100 s each on 4 vCPUs (AMD EPYC, Intel Xeon).", "relaxation of the sheet on the film with PET-MAD and D3, 16 runs (171 atoms): 198 to 643 s each on 4 vCPUs (AMD EPYC, Intel Xeon).", "r²SCAN+rVV10 relaxation of the stack in our DFT code, 16 runs (171 atoms): 162 to 581 s each on 16 vCPUs (AMD EPYC, Intel Xeon)."]}